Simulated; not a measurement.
{"formula": "Rh2TiSn", "space_group": "I4/mmm", "property": "relaxed structure and ground state", "method": {"name": "optB88-vdW", "program": "VASP 6.6.1", "in_general": "The crystal is relaxed with density functional theory in VASP, a plane-wave PAW code, using optB88-vdW, a nonlocal van der Waals functional, with spin. DFT starts from a learned potential's guess (PET-MAD or PET-OMat) where that lies near the starting structure, and from the starting structure too where the guess goes far. A few collinear magnetic orders are tried wherever a moment survives, and the relaxation keeps the starting symmetry unless such an order lowers it. All this is at 0 K, for perfectly ordered crystals, without zero-point energy, spin–orbit coupling or a Hubbard U. VASP gives the energies, forces and stresses, and our own optimiser moves the atoms and the cell, with the stress corrected for the finite cutoff."}, "values": {"volume_Å3_per_atom": 15.8, "density_g_per_cm3": 9.78, "formation_energy_eV_per_atom": -0.709, "band_gap_eV": 0.0, "magnetic_order": "none"}, "structure": {"cell": {"a": 4.143, "c": 7.367}, "sites": [["Rh", "4d", 0, 0.5, 0.25], ["Ti", "2a", 0, 0, 0], ["Sn", "2b", 0, 0, 0.5]], "relaxed_in": "optB88-vdW", "starting_structure": "a calculated one from the Open Quantum Materials Database", "before_relaxation": {"space_group": "I4/mmm", "cell": {"a": 4.146, "c": 7.364}, "sites": [["Rh", "4d", 0, 0.5, 0.25], ["Ti", "2a", 0, 0, 0], ["Sn", "2b", 0, 0, 0.5]]}}, "notes_on_the_results": {"notes": ["Relaxed Rh₂TiSn: space group I4/mmm, 4 atoms in the primitive cell, 15.80 Å³ per atom, 9.78 g/cm³", "Neighbours: Rh has 4 Ti at 2.77 Å, 4 Sn at 2.77 Å and 4 Rh at 2.93 Å [cuboctahedron]. Ti has 8 Rh at 2.77 Å and 4 Sn at 2.93 Å [cuboctahedron]. Sn has 8 Rh at 2.77 Å and 4 Ti at 2.93 Å [cuboctahedron].", "Formation energy: −0.709 eV per atom, from fcc Rh (space group Fm-3m), hcp Ti (space group P6_3/mmc) and grey Sn (space group Fd-3m).", "Magnetism: no moments. No lower state came from starting with parallel spins.", "Band gap (optB88-vdW): none, so it is a metal. The density of states at the Fermi level, averaged over about 0.1 eV, is 0.53 per eV per atom."]}, "run_times": {"this_calculation": ["The learned potential PET-MAD, first guess at the structure, which DFT may not use (4 atoms): 10 s on 4 vCPUs (Intel Xeon).", "VASP, optB88-vdW single point, 3 runs (4 atoms, light settings): from 24 s (432 k-points) to 48 s (432 k-points, spin-polarised) on 16 vCPUs (AMD EPYC), summing to 1.8 min.", "The learned potential PET-OMat, finite-difference Hessian to precondition DFT's relaxation, 2 runs (4 atoms): 7 to 8 s each on 4 vCPUs (Intel Xeon).", "VASP, optB88-vdW relaxation, 2 runs (4 atoms, 3 steps): 92 s (7×7×7 k-mesh) and 3.1 min (2,025 k-points) on 16 vCPUs.", "VASP, optB88-vdW single point with band energies (4 atoms, 800 k-points, bands at 199 k-points): 74 s on 16 vCPUs (AMD EPYC).", "Together these used 2.1 vCPU-hours."]}}